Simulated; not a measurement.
{"material": "amorphous SiO₂/largely crystalline HfO₂ with an oxide layer of 50% Be and 50% Mg, at 10.9×10¹⁴ cations/cm²", "family": "thinner and thicker dipole layers between amorphous silica and largely crystalline hafnia", "design": {"dopant": "Be", "codopant": "Mg", "share": 50, "cations": 12}, "added_cations_1e14_per_cm2": {"Be": 5.44, "Mg": 5.44}, "method": "Learned potentials made this structure. NEP89 quenched the two films, and PET-MAD relaxed them, and then, with every mass set to 25 u, melted the middle of the stack at 5000 K, held it at 3200 K for 4.5 ps, cooled it to 1400 K in 9 ps and then to 100 K, and relaxed it. r²SCAN at 500 eV (PAW, Γ point, dipole correction) then relaxed it for up to 12 steps, towards 0.12 eV/Å. Atoms tagged 0 stayed where the potentials put them, and those tagged 2 moved as one body. The undoped stacks' and crystalline oxides' values were calculated beforehand in the DFT code, with the same PAW files. A threshold shift is the vacuum step of a blank, which is the same stack with a layer of HfO₂, less this stack's. The blank's layer has as many cations as this one. What HSE06 adds to the blank is taken from a blank with eight. No cell was tested for whether bonds still join the silica to the hafnia.", "check_against_measurements": "At this dose the method failed its check. With La, Al and Y, mean shifts from the blank were 0.37 V off, where predicting no shift gives 0.29, though the three came out in the measured order. From the stack with no layer, which wasn't the check's zero, they were 0.20 V off. The measured values were interpolated or scaled from other doses, and the other elements and quantities are unchecked at this one. No measured shift was compared for Be. Measured with Mg alone, in other stacks: −0.2 V (Ritzenthaler et al., ICICDT 2015) and −0.5 V (Sato et al., VLSI Symposium 2008), both at unknown doses.", "limits": "There is no silicon channel, gate metal or fixed charge, and the layer was put at the interface by hand. The potentials have no explicit long-range electrostatics. PET-MAD's energies favour large dipoles more than r²SCAN's do, so it probably exaggerates differences between layers. The slab's free faces can set its gap. The melt's height is fixed by an assumed volume for each oxide, which the added thickness mostly repeats.", "note": "This is one small glass. Its step scatters from glass to glass by 0.6 to 1.2 V, depending on the layer, so only the mean of many is a prediction. A state's shares are as the DFT code divides it among the atoms, and another division would give other shares.", "zero_of_the_shifts": "The blank only adds HfO₂ to HfO₂, which should shift nothing, yet its vacuum step lies 0.41 ± 0.05 V from that of the stack with no layer, for an unknown cause. So the zero of these shifts is unsure by about that much, and those from the blank were mostly more negative than the measured ones. This layer's mean shift is negative from the blank and positive from the stack with no layer, so the calculation doesn't show which way it moves a threshold.", "threshold_shift_of_all_cells_V": {"mean": -0.399, "standard_error": 0.084, "cells": 128, "mean_from_the_stack_with_no_layer": 0.011}, "r2SCAN": {"vacuum_step_hafnia_less_silica_eV": -1.548, "slab_gap_eV": 3.806, "highest_filled_state_shares": {"O": 0.94, "Si": 0.04, "Hf": 0.0, "Mg": 0.02, "Be": 0.0}, "lowest_empty_state_shares": {"O": 0.4, "Si": 0.0, "Hf": 0.6, "Mg": 0.0, "Be": 0.0}, "threshold_shift_V": 0.479, "largest_force_left_eV_per_angstrom": 0.081, "dopants": {"Be": {"effective_coordination_number": 3.22, "oxygen_bond_angstrom": 1.586, "share_of_its_oxygens_on_Si": 0.33, "share_of_its_oxygens_on_Hf": 0.61}, "Mg": {"effective_coordination_number": 4.2, "oxygen_bond_angstrom": 2.007, "share_of_its_oxygens_on_Si": 0.44, "share_of_its_oxygens_on_Hf": 0.6}}, "Si_O_Si_bridges": 41, "oxygens_on_one_Si": 14, "O_O_bonds": 0}, "HSE06_on_that_structure": {"vacuum_step_hafnia_less_silica_eV": -1.659, "slab_gap_eV": 4.926}, "structure_from_the_learned_potentials": {"cell_angstrom": [10.5, 10.5, 28.0], "elements": "O O Si O Si O Si O O O O Si O Si O O Si O O O O O O Si O O O O Si O O O Si Si Si O O Si O O Si O Si O O Si Si O O Si O Si Si O Si Si O O O O O O O O O O O Si O O Si Si O O Hf Hf O O O Hf Hf O O O O Hf Hf O Hf O Hf Hf O O O O O O O Hf Hf O O O O O O O O O Hf Hf O O O Hf Hf O O Hf O Hf O O O O Hf O Hf Hf O Hf Hf O O O O O Hf O Hf O O O O O O O O O Mg Be O Mg Be O O O Mg Mg Be Mg O Be Be O Be Mg", "tags": "000011001110110101010000001100001000010110110011101011110100011001001010111221221112122122212111212211112111122112121222212221112221122212121221111111111111111111111111", "positions_angstrom": [[2.664, 7.051, 7.421], [5.564, 3.476, 7.892], [6.219, 0.589, 6.922], [2.446, 10.055, 8.832], [3.717, 3.68, 11.903], [7.157, 10.036, 10.049], [6.163, 3.412, 6.392], [1.375, 8.033, 5.388], [7.862, 9.869, 12.495], [6.808, 6.513, 9.911], [1.212, 8.752, 14.144], [8.824, 4.387, 7.21], [5.296, 5.69, 11.854], [6.013, 1.719, 12.087], [7.292, 1.156, 8.034], [0.144, 7.284, 12.196], [5.41, 6.345, 5.898], [4.22, 7.06, 9.776], [6.736, 7.254, 5.589], [0.056, 9.279, 10.273], [0.376, 8.959, 7.64], [8.032, 5.595, 7.89], [9.531, 3.603, 8.45], [0.558, 3.048, 8.472], [3.46, 4.846, 8.471], [6.916, 9.828, 6.188], [3.201, 4.842, 12.909], [6.684, 2.1, 10.656], [0.179, 8.973, 6.041], [4.008, 6.889, 5.204], [3.392, 2.081, 8.492], [5.607, 4.732, 5.574], [0.239, 7.456, 13.87], [7.649, 8.38, 6.38], [3.836, 6.4, 8.348], [9.908, 4.815, 6.069], [5.872, 1.86, 5.925], [0.93, 2.455, 11.598], [5.21, 6.528, 7.497], [1.449, 7.542, 9.704], [7.312, 4.755, 14.654], [7.77, 8.082, 7.99], [5.503, 6.819, 10.796], [9.349, 6.92, 9.876], [9.162, 8.438, 5.742], [3.307, 0.58, 7.87], [8.009, 6.806, 8.939], [0.43, 1.021, 12.182], [7.958, 4.36, 13.221], [0.934, 4.253, 5.964], [0.122, 3.637, 12.436], [4.21, 3.451, 8.756], [7.574, 1.104, 9.636], [5.376, 0.238, 11.83], [1.201, 9.038, 9.016], [6.544, 9.649, 11.51], [0.987, 2.714, 5.342], [4.28, 3.573, 10.382], [1.383, 4.032, 7.493], [1.86, 5.415, 5.33], [4.829, 0.07, 7.618], [0.978, 2.857, 10.011], [9.07, 1.349, 10.037], [2.594, 0.757, 6.415], [7.766, 3.491, 6.41], [6.8, 1.593, 13.496], [0.278, 0.039, 5.535], [2.464, 6.873, 5.801], [5.863, 8.208, 11.599], [0.528, 1.597, 7.724], [0.087, 7.616, 10.635], [1.073, 1.298, 6.194], [4.648, 9.24, 16.81], [5.65, 5.377, 17.553], [8.969, 5.078, 18.691], [2.584, 8.741, 22.375], [1.114, 8.744, 20.982], [5.072, 10.496, 19.044], [9.085, 8.752, 20.774], [2.586, 1.739, 22.374], [8.81, 8.607, 18.641], [2.173, 2.134, 17.501], [7.777, 6.726, 18.755], [1.439, 10.492, 22.796], [2.608, 7.125, 19.001], [2.585, 5.237, 22.372], [0.002, 3.49, 21.259], [1.582, 0.569, 15.576], [7.839, 5.242, 22.359], [3.883, 6.99, 22.745], [5.248, 6.991, 21.269], [3.785, 1.638, 18.589], [3.882, 10.49, 22.75], [7.748, 3.499, 18.572], [10.222, 0.024, 19.166], [0.644, 3.507, 15.578], [9.085, 1.741, 20.777], [10.018, 1.414, 17.054], [1.117, 5.24, 20.976], [5.246, 10.491, 21.272], [3.952, 5.406, 18.647], [7.387, 8.44, 17.025], [5.04, 1.694, 16.908], [4.174, 0.283, 14.479], [3.831, 8.745, 20.789], [10.3, 6.984, 19.176], [5.129, 7.189, 19.103], [4.603, 3.461, 19.068], [10.266, 8.704, 17.27], [6.361, 8.742, 20.976], [5.249, 3.49, 21.269], [1.153, 6.953, 17.641], [10.289, 3.445, 19.117], [6.363, 1.739, 20.982], [0.581, 6.021, 14.594], [0.004, 6.992, 21.258], [7.451, 8.044, 15.08], [9.136, 6.994, 22.727], [6.692, 10.489, 22.794], [7.838, 8.743, 22.361], [9.089, 5.243, 20.774], [3.211, 9.203, 15.143], [1.438, 3.491, 22.796], [9.134, 10.494, 22.737], [3.835, 1.738, 20.788], [2.223, 8.627, 16.956], [0.962, 10.46, 17.455], [2.39, 5.194, 17.462], [7.84, 1.74, 22.365], [0.0, 10.494, 21.262], [3.883, 3.487, 22.745], [4.812, 2.088, 14.785], [8.807, 1.674, 18.628], [6.363, 5.242, 20.975], [6.694, 3.495, 22.79], [1.441, 6.989, 22.79], [6.592, 6.269, 14.551], [9.133, 3.493, 22.73], [3.718, 8.82, 18.591], [3.835, 5.237, 20.789], [6.359, 10.391, 17.086], [1.117, 1.742, 20.98], [6.694, 6.993, 22.789], [7.716, 10.376, 18.672], [9.108, 0.664, 14.577], [7.601, 1.558, 16.754], [8.527, 4.784, 15.721], [2.474, 2.612, 12.031], [3.98, 7.671, 14.407], [6.813, 9.913, 15.024], [4.648, 6.117, 13.579], [1.871, 2.21, 15.792], [4.901, 2.794, 12.677], [1.023, 3.722, 17.535], [9.224, 3.938, 12.72], [2.504, 10.445, 18.798], [10.332, 5.406, 17.205], [6.124, 3.76, 15.208], [0.426, 0.202, 14.038], [6.315, 3.458, 17.204], [8.928, 1.314, 15.919], [1.716, 4.282, 14.081], [9.238, 7.877, 14.384], [10.145, 4.828, 15.682], [6.321, 6.563, 18.269], [3.059, 2.878, 14.968], [7.7, 0.322, 13.91], [9.468, 0.049, 11.32]]}, "structure_after_r2SCAN": {"cell_angstrom": [10.5, 10.5, 28.0], "elements": "O O Si O Si O Si O O O O Si O Si O O Si O O O O O O Si O O O O Si O O O Si Si Si O O Si O O Si O Si O O Si Si O O Si O Si Si O Si Si O O O O O O O O O O O Si O O Si Si O O Hf Hf O O O Hf Hf O O O O Hf Hf O Hf O Hf Hf O O O O O O O Hf Hf O O O O O O O O O Hf Hf O O O Hf Hf O O Hf O Hf O O O O Hf O Hf Hf O Hf Hf O O O O O Hf O Hf O O O O O O O O O Mg Be O Mg Be O O O Mg Mg Be Mg O Be Be O Be Mg", "tags": "000011001110110101010000001100001000010110110011101011110100011001001010111221221112122122212111212211112111122112121222212221112221122212121221111111111111111111111111", "positions_angstrom": [[2.664, 7.051, 7.421], [5.564, 3.476, 7.892], [6.219, 0.589, 6.922], [2.446, 10.055, 8.832], [3.8, 3.717, 11.868], [7.203, 10.043, 10.027], [6.163, 3.412, 6.392], [1.375, 8.033, 5.388], [7.894, 9.812, 12.471], [6.838, 6.569, 9.913], [1.36, 8.747, 14.027], [8.824, 4.387, 7.21], [5.392, 5.685, 11.821], [6.108, 1.78, 12.001], [7.292, 1.156, 8.034], [0.226, 7.23, 12.135], [5.41, 6.345, 5.898], [4.224, 7.057, 9.777], [6.736, 7.254, 5.589], [0.076, 9.248, 10.259], [0.376, 8.959, 7.64], [8.032, 5.595, 7.89], [9.531, 3.603, 8.45], [0.558, 3.048, 8.472], [3.46, 4.846, 8.471], [6.916, 9.828, 6.188], [3.28, 4.898, 12.838], [6.748, 2.141, 10.563], [0.179, 8.973, 6.041], [4.008, 6.889, 5.204], [3.392, 2.081, 8.492], [5.607, 4.732, 5.574], [0.365, 7.466, 13.784], [7.649, 8.38, 6.38], [3.836, 6.4, 8.348], [9.908, 4.815, 6.069], [5.872, 1.86, 5.925], [1.036, 2.447, 11.559], [5.21, 6.528, 7.497], [1.484, 7.525, 9.661], [7.465, 4.819, 14.516], [7.77, 8.082, 7.99], [5.521, 6.84, 10.777], [9.39, 6.884, 9.836], [9.162, 8.438, 5.742], [3.307, 0.58, 7.87], [8.03, 6.808, 8.927], [0.555, 0.994, 12.089], [8.061, 4.427, 13.065], [0.934, 4.253, 5.964], [0.23, 3.618, 12.401], [4.21, 3.451, 8.756], [7.633, 1.1, 9.606], [5.451, 0.304, 11.771], [1.216, 9.027, 8.999], [6.569, 9.662, 11.474], [0.987, 2.714, 5.342], [4.347, 3.59, 10.358], [1.383, 4.032, 7.493], [1.86, 5.415, 5.33], [4.829, 0.07, 7.618], [1.039, 2.878, 9.988], [9.131, 1.327, 10.011], [2.594, 0.757, 6.415], [7.766, 3.491, 6.41], [6.943, 1.653, 13.375], [0.278, 0.039, 5.535], [2.464, 6.873, 5.801], [5.83, 8.252, 11.565], [0.528, 1.597, 7.724], [0.126, 7.581, 10.585], [1.073, 1.298, 6.194], [4.827, 9.327, 16.649], [5.879, 5.468, 17.356], [9.164, 5.136, 18.509], [2.807, 8.819, 22.182], [1.337, 8.822, 20.788], [5.283, 10.574, 18.872], [9.308, 8.83, 20.581], [2.809, 1.817, 22.181], [9.008, 8.652, 18.45], [2.346, 2.188, 17.347], [7.988, 6.788, 18.585], [1.662, 10.57, 22.602], [2.818, 7.18, 18.815], [2.808, 5.315, 22.179], [0.225, 3.568, 21.066], [1.761, 0.616, 15.412], [8.062, 5.32, 22.166], [4.106, 7.068, 22.551], [5.471, 7.069, 21.076], [3.972, 1.708, 18.422], [4.105, 10.568, 22.557], [7.953, 3.562, 18.414], [10.448, 0.111, 18.99], [0.783, 3.526, 15.455], [9.308, 1.819, 20.584], [10.192, 1.434, 16.866], [1.34, 5.318, 20.783], [5.469, 10.569, 21.078], [4.179, 5.487, 18.442], [7.545, 8.465, 16.846], [5.219, 1.746, 16.763], [4.318, 0.345, 14.326], [4.054, 8.823, 20.596], [10.517, 7.063, 18.989], [5.353, 7.276, 18.905], [4.808, 3.542, 18.868], [10.453, 8.776, 17.086], [6.583, 8.82, 20.782], [5.472, 3.568, 21.075], [1.358, 7.017, 17.461], [10.504, 3.515, 18.929], [6.586, 1.817, 20.789], [0.715, 6.041, 14.502], [0.227, 7.07, 21.064], [7.558, 8.14, 14.887], [9.358, 7.072, 22.534], [6.915, 10.567, 22.6], [8.06, 8.821, 22.167], [9.311, 5.321, 20.581], [3.387, 9.259, 14.993], [1.661, 3.569, 22.602], [9.357, 10.572, 22.544], [4.058, 1.816, 20.595], [2.409, 8.703, 16.804], [1.164, 10.521, 17.301], [2.615, 5.267, 17.259], [8.063, 1.818, 22.172], [0.223, 10.572, 21.069], [4.106, 3.565, 22.551], [4.954, 2.138, 14.684], [9.017, 1.737, 18.448], [6.586, 5.32, 20.781], [6.916, 3.573, 22.597], [1.664, 7.067, 22.597], [6.756, 6.332, 14.42], [9.356, 3.571, 22.537], [3.915, 8.887, 18.419], [4.057, 5.315, 20.595], [6.546, 10.466, 16.957], [1.339, 1.82, 20.786], [6.917, 7.071, 22.595], [7.943, 10.428, 18.495], [9.247, 0.707, 14.413], [7.775, 1.646, 16.6], [8.69, 4.813, 15.573], [2.572, 2.63, 12.003], [4.2, 7.72, 14.324], [6.941, 10.03, 14.933], [4.781, 6.101, 13.555], [2.022, 2.253, 15.648], [5.011, 2.853, 12.613], [1.245, 3.809, 17.37], [9.322, 3.948, 12.605], [2.717, 10.515, 18.634], [10.529, 5.468, 17.043], [6.267, 3.834, 15.056], [0.566, 0.196, 13.928], [6.517, 3.532, 17.044], [9.092, 1.38, 15.751], [1.818, 4.29, 13.965], [9.375, 7.918, 14.295], [10.306, 4.872, 15.54], [6.542, 6.679, 18.045], [3.215, 2.943, 14.861], [7.809, 0.382, 13.812], [9.523, 0.044, 11.308]]}, "run_times": ["melt and quench of 2 cells with the learned potential PET-MAD, 64 runs (168 atoms): 2,767 to 6,503 s each on 4 vCPUs (AMD EPYC, Intel Xeon).", "r²SCAN relaxation, 128 runs (168 atoms): 121 to 727 s each on 16 vCPUs (AMD EPYC, Intel Xeon).", "HSE06 single point, 4 runs (168 atoms): 395 to 955 s each on 16 vCPUs (AMD EPYC, Intel Xeon)."]}